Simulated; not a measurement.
{"formula": "ZrO2", "space_group": "P4_2/nmc", "property": "a dopant's or impurity's charge states, levels and formation energy", "of": {"defect": "interstitial Cl"}, "series": ["Guests between the atoms in ZrO2 (P4_2/nmc)", "Cl between the atoms in different crystals"], "results": {"r²SCAN": {"method": {"name": "r²SCAN supercell at one k-point, searched from several starting structures in PBEsol, corrected for its size, and set against HSE06's band edges", "program": "VASP 6.6.1 for the supercells and the alignment of the band edges, and our DFT code for the host's permittivities, gap in HSE06 and competing phases, with our own scripts for the search, the relaxations and the size correction", "known_error": "As it's run here, against 10 measured levels of interstitials (all in Si or Ge), this method was 0.08 eV off on average, or 7% of the gap (18% at worst), where guessing mid-gap is 27% off. Any that it didn't find in the gap (2) count as at its edge. That passed our mark. The tests of the method as it's run here weren't blind: the calculation, and our rules for which values count, were refined after results on those cases had been seen, though nothing was fitted to them. Formation energies were checked only for 8 interstitial 3d metals in Si, and were 0.43 eV (16%) from measured ones on average, and mostly too low.", "formation_energies": "They are VASP's, and aren't shifted to our DFT code's, since no repeat in that code gave one. Only one of the host's elements is set by our DFT code's formation energy of the host. VASP's PAW files here are lighter, and on 247 binary compounds such files' formation energies differed from our DFT code's by 2% on average, but by up to 0.6 eV an ion in oxides."}, "values": {"stable_charges": null, "transition_levels": null, "formation_energy_with_fermi_level_at_valence_band_top_eV": null, "formation_energy_with_fermi_level_in_mid_gap_eV": null}}, "HSE06": {"method": {"name": "HSE06 supercell at one k-point, with the atoms relaxed from where r²SCAN left them after a search in PBEsol, and corrected for its size", "program": "Our DFT code, after the semilocal runs in VASP 6.6.1, with our own scripts for the search, the relaxations and the size correction", "known_error": "As it's run here, against 9 measured levels of interstitials (all in Si or Ge), this method was 0.13 eV off on average, or 12% of the gap (28% at worst), where guessing mid-gap is 26% off. Any that it didn't find in the gap (2) count as at its edge. That missed our pass mark, since it lacked over a fifth of the levels. It gave no value for 1 more. The tests of the method as it's run here weren't blind: the calculation, and our rules for which values count, were refined after results on those cases had been seen, though nothing was fitted to them."}, "values": {"stable_charges": null, "transition_levels": null}}, "DD-RSH-CAM": {"method": {"name": "DD-RSH-CAM supercell at one k-point, with the atoms relaxed from where r²SCAN left them after a search in PBEsol, and corrected for its size", "program": "Our DFT code, after the semilocal runs in VASP 6.6.1, with our own scripts for the search, the relaxations and the size correction", "known_error": "As it's run here, against 9 measured levels of interstitials (all in Si or Ge), this method was 0.23 eV off on average, or 20% of the gap (54% at worst), and mostly too high, where guessing mid-gap is 26% off. Any that it didn't find in the gap (2) count as at its edge. That missed our pass mark, since it lacked over a fifth of the levels. It gave no value for 1 more. The tests of the method as it's run here weren't blind: the calculation, and our rules for which values count, were refined after results on those cases had been seen, though nothing was fitted to them."}, "values": {"stable_charges": null, "transition_levels": null}}}, "explaining_quantities": {"about": "These are for the first supercell, and the charges that came out stable, except those whose energy is only an estimate. Each functional relaxes from the last one's structure, and stops once it's predicted to gain under 8 meV more (16 in r²SCAN, after its first step), so distances may be a few hundredths of an Å off its own minimum, or still the last one's. One k-point can split bonds that should be equal, by as much as 6% for a soft centre in a narrow gap, and so a splitting of that size doesn't show a real distortion. A guest's move off its site may be false too. Orbitals are Kohn–Sham ones at the supercell's one k-point, which misses the band edges, and count from that functional's own valence-band top with no correction for the cell's charge, so they aren't transition levels. The nearest atoms needn't all be bonded.", "host_band_edges_on_r²SCAN's_structure_with_the_mean_potentials_aligned": {"r²SCAN": {"valence_band_top_eV": 0.0, "conduction_band_bottom_eV": 4.59}, "HSE06": {"valence_band_top_eV": -0.72, "conduction_band_bottom_eV": 4.99}}, "r²SCAN": {"moments_and_shares": "within VASP's atomic spheres", "by_charge": {"+5": {"is_settled": false, "nearest_atoms_Å": {"O": [1.52, 1.53, 1.56, 2.27]}, "largest_move_of_a_host_atom_Å": 0.64, "the_cell's_moment_μB": 0, "highest_filled_orbital": {"eV": 0.06, "percent_on_the_guest": 0}, "lowest_empty_orbital": {"eV": 3.46, "percent_on_the_guest": 32}}, "+3": {"is_settled": false, "nearest_atoms_Å": {"O": [1.7, 2.05], "Zr": [2.33, 2.35]}, "largest_move_of_a_host_atom_Å": 0.85, "the_cell's_moment_μB": 0, "highest_filled_orbital": {"eV": 0.31, "percent_on_the_guest": 2}, "lowest_empty_orbital": {"eV": 4.01, "percent_on_the_guest": 18}}, "+1": {"is_settled": false, "no_atom_moved_in_this_functional": true, "nearest_atoms_Å": {"O": [1.82, 1.83], "Zr": [2.36, 2.36]}, "largest_move_of_a_host_atom_Å": 0.62, "the_cell's_moment_μB": 0, "highest_filled_orbital": {"eV": 0.14, "percent_on_the_guest": 10}, "lowest_empty_orbital": {"eV": 4.64, "percent_on_the_guest": 6}}, "-1": {"is_settled": false, "nearest_atoms_Å": {"Zr": [2.45, 2.46, 2.5, 2.97], "O": [2.5, 2.5, 2.56, 2.58, 2.66, 2.69, 2.74, 2.96]}, "largest_move_of_a_host_atom_Å": 1.45, "the_cell's_moment_μB": 0, "highest_filled_orbital": {"eV": 0.38, "percent_on_the_guest": 16}, "lowest_empty_orbital": {"eV": 4.51, "percent_on_the_guest": 0}}}}, "HSE06": {"moments_and_shares": "Hirshfeld's and Voronoi's, in our DFT code", "by_charge": {"+5": {"is_settled": false, "nearest_atoms_Å": {"O": [1.5, 1.51, 1.53, 2.31]}, "largest_move_of_a_host_atom_Å": 0.69, "the_cell's_moment_μB": 0, "highest_filled_orbital": {"eV": 0.01, "percent_on_the_guest": 0}, "lowest_empty_orbital": {"eV": 4.92, "percent_on_the_guest": 33}}, "+3": {"is_settled": false, "nearest_atoms_Å": {"O": [1.63, 2.11], "Zr": [2.35, 2.36]}, "largest_move_of_a_host_atom_Å": 0.89, "the_cell's_moment_μB": 0, "highest_filled_orbital": {"eV": 0.26, "percent_on_the_guest": 3}, "lowest_empty_orbital": {"eV": 5.76, "percent_on_the_guest": 17}}, "+1": {"is_settled": false, "nearest_atoms_Å": {"O": [1.78, 1.78], "Zr": [2.36, 2.37]}, "largest_move_of_a_host_atom_Å": 0.57, "the_cell's_moment_μB": 0, "highest_filled_orbital": {"eV": 0.15, "percent_on_the_guest": 13}, "lowest_empty_orbital": {"eV": 5.81, "percent_on_the_guest": 2}}, "-1": {"is_settled": false, "nearest_atoms_Å": {"Zr": [2.46, 2.47, 2.49, 2.97], "O": [2.47, 2.49, 2.56, 2.58, 2.66, 2.68, 2.74, 2.97]}, "largest_move_of_a_host_atom_Å": 1.41, "the_cell's_moment_μB": 0, "highest_filled_orbital": {"eV": 0.45, "percent_on_the_guest": 19}, "lowest_empty_orbital": {"eV": 5.68, "percent_on_the_guest": 3}}}}, "DD-RSH-CAM": {"moments_and_shares": "Hirshfeld's and Voronoi's, in our DFT code", "by_charge": {"+5": {"is_settled": false, "nearest_atoms_Å": {"O": [1.48, 1.49, 1.5, 2.35]}, "largest_move_of_a_host_atom_Å": 0.71, "the_cell's_moment_μB": 0, "highest_filled_orbital": {"eV": 0.0, "percent_on_the_guest": 0}, "lowest_empty_orbital": {"eV": 6.11, "percent_on_the_guest": 29}}, "+3": {"is_settled": false, "nearest_atoms_Å": {"O": [1.6, 2.17], "Zr": [2.36, 2.37]}, "largest_move_of_a_host_atom_Å": 0.89, "the_cell's_moment_μB": 0, "highest_filled_orbital": {"eV": 0.16, "percent_on_the_guest": 2}, "lowest_empty_orbital": {"eV": 6.73, "percent_on_the_guest": 15}}, "+1": {"is_settled": false, "nearest_atoms_Å": {"O": [1.77, 1.78], "Zr": [2.36, 2.37]}, "largest_move_of_a_host_atom_Å": 0.55, "the_cell's_moment_μB": 0, "highest_filled_orbital": {"percent_on_the_guest": 14}, "lowest_empty_orbital": {"eV": 6.71, "percent_on_the_guest": 3}}, "-1": {"is_settled": false, "nearest_atoms_Å": {"O": [2.46, 2.5, 2.55, 2.57, 2.67, 2.67, 2.72, 2.99], "Zr": [2.47, 2.47, 2.51, 2.93]}, "largest_move_of_a_host_atom_Å": 1.35, "the_cell's_moment_μB": 0, "highest_filled_orbital": {"eV": 0.5, "percent_on_the_guest": 21}, "lowest_empty_orbital": {"eV": 6.58, "percent_on_the_guest": 3}}}}}, "structure": {"host": {"relaxed_in": "r²SCAN", "relaxed_by": "our DFT code", "origin_choice": 2, "cell": {"a": 3.601, "c": 5.227}, "sites": [["Zr", "2a", 0.75, 0.25, 0.75], ["O", "4d", 0.25, 0.25, 0.0532]], "starting_structure": "a calculated one from the Materials Project"}, "defect_in_r²SCAN": {"supercell_vectors_Å": [[3.601, 7.202, -5.227], [3.601, 7.202, 5.227], [7.202, -3.601, -5.227]], "the_16_nearest_atoms_from_the_guest_by_charge_Å": {"+5, not settled": [["O", 0.98, 0.13, 1.16], ["O", -0.28, -1.5, 0.12], ["O", 1.07, 0.14, -1.13], ["O", -0.35, 2.2, 0.46], ["O", -2.06, 0.09, 1.11], ["O", -1.84, 0.12, -1.5], ["Zr", -0.62, 0.25, 2.65], ["Zr", 1.63, -2.03, -0.85], ["Zr", 1.42, 2.36, -0.6], ["O", -0.03, -1.7, -2.36], ["O", -0.21, 2.05, -2.13], ["Zr", -2.43, -1.69, -0.65], ["Zr", -2.21, 2.0, -0.58], ["Zr", -0.45, 0.18, -3.28], ["O", -0.26, -1.67, 2.96], ["O", 3.11, -1.45, 0.51]], "+3, not settled": [["O", 0.01, 0.08, -1.69], ["O", 0.02, -0.02, 2.05], ["Zr", 0.04, 2.33, 0.13], ["Zr", 0.01, -2.34, 0.11], ["O", -1.74, 1.87, 1.2], ["O", 1.79, -1.85, 1.18], ["O", -1.68, -1.81, -1.43], ["O", -1.76, -1.94, 1.17], ["O", 1.81, 1.9, 1.18], ["O", 1.68, -1.87, -1.43], ["O", 1.81, 1.81, -1.41], ["O", -1.73, 1.89, -1.4], ["Zr", -1.9, -0.02, -2.59], ["Zr", 1.94, -0.03, -2.57], ["Zr", -1.88, 0.04, 2.71], ["Zr", 1.93, -0.01, 2.7]], "+1, not settled": [["O", 1.44, -0.97, -0.55], ["O", -1.42, 1.0, 0.56], ["Zr", 1.2, 1.14, -1.68], ["Zr", -1.16, -1.1, 1.74], ["O", -0.86, 1.19, -2.23], ["O", 0.89, -1.15, 2.25], ["O", -0.78, -2.64, 0.29], ["O", 0.8, 2.66, -0.23], ["O", -2.77, -0.93, -0.1], ["O", 2.77, 0.97, 0.14], ["Zr", -2.66, 0.96, -1.26], ["Zr", 2.7, -0.91, 1.29], ["O", -0.92, 0.65, 3.02], ["O", 0.97, -0.54, -3.03], ["Zr", 0.94, -2.87, -1.3], ["Zr", -0.87, 2.87, 1.38]], "-1, not settled": [["Zr", -0.13, 0.81, 2.31], ["Zr", 1.79, -1.53, -0.71], ["Zr", -1.94, -1.37, -0.76], ["O", -1.9, 1.06, 1.22], ["O", -0.09, -2.5, -0.17], ["O", 1.77, 1.2, 1.42], ["O", 2.14, 0.52, -1.33], ["O", -0.06, -1.26, -2.34], ["O", -2.08, 0.61, -1.6], ["O", -0.06, 2.71, 0.43], ["O", -0.25, -1.22, 2.69], ["Zr", 1.79, 2.32, -0.5], ["O", -0.05, 2.2, -2.06], ["Zr", -1.89, 2.39, -0.47], ["Zr", -0.28, 0.53, -3.32], ["O", 3.33, -1.08, 0.63]]}}}, "notes": {"on all the methods": ["Charges from +5 to −1 were calculated, in a supercell of 60 atoms whose images lie 9.6 Å apart. There, at one mean-value k-point, away from Γ, VASP relaxed 31 defect structures with PBEsol, and then, with r²SCAN, the best at each charge that the defect held. A relaxation stops, often at its first step in the second functional, once it is predicted to gain under 4 meV more in the first or 8 meV in the second (16 after its first step), and that gain is counted. One that runs out of steps may have up to 50 meV left. The size correction (after Kumagai and Oba) uses a static permittivity of 18 to 76 by axis.", "Only its likeliest places were calculated, so a lower one may have been missed.", "A guest that takes a host atom's site, and leaves that atom between the others, can count as this defect too, but the search often misses such forms. The values aren't compared with those of the two as separate defects, which may cost less.", "Only the nearest neighbours are listed, so longer bonds may be left out.", "Every value leaves out spin–orbit coupling, which in r²SCAN hardly changes the host's gap.", "The host was relaxed with its symmetry kept. On a coarser k-mesh that both codes took, VASP's gap with the supercell's PAW files differs from our DFT code's in HSE06 by +0.002 eV (+0.0%), and in DD-RSH-CAM by +0.007 eV (+0.1%).", "DD-RSH-CAM's share of exact exchange comes from the electronic permittivity in r²SCAN, and wasn't made self-consistent. Fitted to the screening in the random-phase approximation on r²SCAN's bands, its inverse range is 1.49 Å⁻¹.", "The search can miss a lower structure. In the quickest 59 settled defects of a random sample, twelve further random starting structures at each charge that they held lowered the least energy at some Fermi level by over 0.1 eV in 8, in r²SCAN's first supercell, and by up to 1.3 eV (26% of that gap). This record's search had no such random structures.", "To scale any error here, 0.1 eV is 1.8% of this crystal's gap in HSE06. The tests and other runs of ours that the methods' notes cite mostly used earlier builds of the programs."], "on r²SCAN": ["The band edges are HSE06's, by our DFT code, 5.7 eV apart, with the top placed by VASP. Aligned by the mean electrostatic potential, HSE06's valence-band top lies 0.72 eV below r²SCAN's, and its conduction-band bottom 0.40 eV above r²SCAN's, whose gap is 4.59 eV with the supercell's settings. Unless it is said below, a deep level stays put while those edges move, so its depth changes by that edge's shift.", "The defect's levels aren't settled, since at a charge of +5 and +4 a rearrangement reached the far half of the cell. Started from the same rearrangement, the perfect supercell gains nothing that matters in PBEsol, so the rearrangement is the defect's own, and reaches too far for this cell.", "The study goes on without counting those runs of the defect, so none of the numbers below is settled. As the Fermi level rises through the gap, the defect's charge goes from +5 to +3, then +1, then −1. (+5/+3) lies 0.99 eV above the valence-band top and 4.72 eV below the conduction-band bottom. It takes more than one electron at once (negative U), and there the charge +2 lies 1.03 eV higher. (+1/−1) lies 2.25 eV above the valence-band top and 3.46 eV below the conduction-band bottom. It takes more than one electron at once (negative U), and there the charge 0 lies 0.52 eV higher. A missing state could only deepen the acceptor level.", "At a charge of −1, it has 4 Zr at 2.45 to 2.97 Å and 8 O at 2.50 to 2.96 Å, and one O atom has moved 1.5 Å away from it. At a charge of +1, it has 2 O at 1.82 Å. At a charge of +3, it has 2 O at 1.70 to 2.05 Å, and 2 O atoms have moved 0.7 to 0.8 Å away from it, and two O have formed a bond of 1.51 Å. At a charge of +5, it has 3 O at 1.52 to 1.56 Å.", "Formation energy, not settled: 5.82 eV with the Fermi level in mid-gap (−0.10 eV at the valence-band top and 2.97 eV at the conduction-band bottom), under the conditions of growth that favour the defect most, with a chemical potential, counted from the element at 0 K, of −1.20 eV for Cl, in equilibrium with Cl₂ gas at 1000 K and 1 bar. Where the energy is below zero, the defect would form until it had moved the Fermi level.", "At a charge of +5 and +4 at least one starting structure didn't settle, or moved atoms too far out for this cell, and is left out. At a charge of +5 the correction for the cell's size is 2.6 eV. It takes the charge as a point, and hasn't been tested here at so high a charge, so what rests on that state is less sure than usual. The search stops at a charge of +5, though the defect may have more electrons to lose. So a level may be missing, and the formation energy too high where the Fermi level is low. The search stops at a charge of −1, though the defect may have room for more electrons. So a level may be missing, and the formation energy too high where the Fermi level is high. Runs beyond it were made, but some didn't settle or moved atoms too far out for this cell.", "These further numbers aren't settled. States at a charge of +5 and +4 aren't counted, since a rearrangement reached the far half of the cell. If they are counted, then by r²SCAN's own states, at +5, +4, +3, +2, +1, 0 and −1, (+5/+1) lies 1.19 eV above the valence-band top, and the uncounted state at a charge of +4 misses being stable by 0.48 eV.", "The chemical potentials rest on energies at 0 K in r²SCAN, by our DFT code, of the elements, the host and any competing phases, each relaxed within its symmetry and searched for lower magnetic states in small cells. Those phases were picked from lists of known and predicted crystals by earlier calculations and learned potentials' estimates, so one may have been missed. Unmeasured cells that seem to be only the host with a little of the guest weren't counted."], "on HSE06": ["The defect's levels aren't settled, since at a charge of +5 and +4 a rearrangement reached the far half of the cell. Started from the same rearrangement, the perfect supercell gains nothing that matters in PBEsol, so the rearrangement is the defect's own, and reaches too far for this cell. The study goes on without counting those runs of the defect, so none of the numbers below is settled.", "Our DFT code then relaxed the perfect cell and nine of the defect's structures in HSE06, on the same lattice. The perfect cell's atoms moved by up to 0.02 Å, which gained 0.02 eV, and the defect's structures were given the same moves beforehand. The valence-band top and the gap of 5.71 eV are HSE06's by our DFT code for the crystal's own cell, whose atoms were relaxed likewise, but on a k-mesh and with its symmetry kept. That hardly changed the gap.", "At each structure's end our DFT code searched for a lower electronic state, with the net spin free. The atoms were held in that search, so it can miss a state that is lower only once they have moved. For the states that count it found none more than 0.03 eV lower.", "As the Fermi level rises through the gap, the defect's charge goes from +5 to +3, then +1, then −1. (+5/+3) lies 0.99 eV above the valence-band top and 4.72 eV below the conduction-band bottom. It takes more than one electron at once (negative U), and there the charge +2 lies 0.83 eV higher. (+1/−1) lies 2.25 eV above the valence-band top and 3.46 eV below the conduction-band bottom. It takes more than one electron at once (negative U), and there the charge 0 lies 0.56 eV higher.", "At a charge of −1, it has 4 Zr at 2.46 to 2.97 Å and 8 O at 2.47 to 2.97 Å, and one O atom has moved 1.4 Å away from it. At a charge of +1, it has 2 O at 1.78 Å. At a charge of +3, it has 1 O at 1.63 Å, and 2 O atoms have moved 0.8 to 0.9 Å off their sites, and two O have formed a bond of 1.44 Å. At a charge of +5, it has 3 O at 1.50 to 1.53 Å.", "The defect's own relaxation in HSE06 gained 0.09 eV at +5, 0.16 eV at +4, 0.09 eV at +3, 0.08 eV at +2, 0.06 eV at +1, 0.04 eV at 0 and 0.03 eV at −1.", "At a charge of +5 and +4 at least one starting structure didn't settle, or moved atoms too far out for this cell, and is left out. At a charge of +5 the correction for the cell's size is 1.1 eV. It takes the charge as a point, and hasn't been tested here at so high a charge, so what rests on that state is less sure than usual. The search stops at a charge of +5, though the defect may have more electrons to lose. So a level may be missing where the Fermi level is low. The search stops at a charge of −1, though the defect may have room for more electrons. So a level may be missing where the Fermi level is high. Runs beyond it were made, but some didn't settle or moved atoms too far out for this cell.", "These further numbers aren't settled. States at a charge of +5 and +4 aren't counted, since a rearrangement reached the far half of the cell before the hybrid's own relaxation. If they are counted, then by HSE06's own states, at +5, +4, +3, +2, +1, 0 and −1, (+5/+1) lies 1.30 eV above the valence-band top, and the uncounted state at a charge of +4 misses being stable by 0.98 eV."], "on DD-RSH-CAM": ["The defect's levels aren't settled, since at a charge of +5 and +4 a rearrangement reached the far half of the cell. Started from the same rearrangement, the perfect supercell gains nothing that matters in PBEsol, so the rearrangement is the defect's own, and reaches too far for this cell. The study goes on without counting those runs of the defect, so none of the numbers below is settled.", "Our DFT code then relaxed the perfect cell and nine of the defect's structures in DD-RSH-CAM, on the same lattice. The perfect cell's atoms moved by up to 0.03 Å, which gained 0.08 eV, and the defect's structures were given the same moves beforehand. The valence-band top and the gap of 6.64 eV are DD-RSH-CAM's by our DFT code for the crystal's own cell, whose atoms were relaxed likewise, but on a k-mesh and with its symmetry kept. That widened the gap by 0.03 eV. DD-RSH-CAM's share of exact exchange falls from 100% at short range to 20% at long range, which is the inverse of the crystal's electronic permittivity, and is half way between at 0.3 Å. Where a band edge is made of d levels whose shell isn't full, DD-RSH-CAM's gap can be far too wide: by 1 to 3 eV in the monoxides from MnO to NiO (Liu et al., 2020, J. Phys.: Condens. Matter 32, 015502). In our tests it is 0.7 eV too wide in TiO₂, whose shell is empty, and in LiCoO₂, whose cobalt has no moment, it is 6.5 eV where HSE06 gives 4.2.", "At each structure's end our DFT code searched for a lower electronic state, with the net spin free. The atoms were held in that search, so it can miss a state that is lower only once they have moved. For the states that count it found none more than 0.03 eV lower.", "It takes more than one electron at once (negative U), and there the charge +4 lies 0.60 eV higher. (+3/+1) lies 1.90 eV above the valence-band top and 4.74 eV below the conduction-band bottom. It takes more than one electron at once (negative U), and there the charge +2 lies 0.74 eV higher. (+1/−1) lies 2.82 eV above the valence-band top and 3.82 eV below the conduction-band bottom. It takes more than one electron at once (negative U), and there the charge 0 lies 0.38 eV higher.", "That puts (+5/+3) 4.72 eV, (+3/+1) 4.55 eV and (+1/−1) 3.46 eV below HSE06's conduction-band bottom.", "At a charge of −1, it has 9 O at 2.46 to 3.00 Å and 4 Zr at 2.47 to 2.93 Å, and one O atom has moved 1.3 Å away from it. At a charge of +1, it has 2 O at 1.77 Å. At a charge of +3, it has 1 O at 1.60 Å, and 2 O atoms have moved 0.8 to 0.9 Å off their sites, and two O have formed a bond of 1.42 Å. At a charge of +5, it has 3 O at 1.48 to 1.50 Å, and 2 Zr atoms have moved 0.6 to 0.7 Å away from it.", "The defect's own relaxation in DD-RSH-CAM gained 0.23 eV at +5, 0.67 eV at +4, 0.20 eV at +3, 0.50 eV at +2, 0.15 eV at +1, 0.10 eV at 0 and 0.12 eV at −1.", "At a charge of 0 the defect can capture an electron from the conduction-band bottom, which frees 4.19 eV. Its luminescence isn't settled, since its levels aren't, so these numbers are only for information. The atoms then move, by 4.5 amu^½ Å in mass-weighted distance, and give 1.56 eV to phonons, so the emission peaks at 2.64 eV. Of that relaxation, 0.37 eV is the correction for the cell's size, mostly for the ions' polarisation beyond it. The motion and its forces are only those within the cell. By the forces that set off that motion, the phonons' mean energy is 52 meV, and so the Huang–Rhys factor is 30. That makes the band 0.67 eV wide at half its height in the cold, and 0.77 eV at 300 K. The two states' parabolas cross 1.1 eV up, which is the classical barrier to capture without light. Any error in DD-RSH-CAM's gap passes into these energies. This capture is at the level (0/−1), 2.44 eV above the valence-band top and 4.19 eV below the conduction-band bottom. That isn't among the levels above, since the state at a charge of 0 misses being stable by 0.38 eV where it comes nearest. In that state, with one unpaired electron and 68% of the atoms' spin on one O, it has 3 O at 2.14 to 2.53 Å and 3 Zr at 2.47 to 2.53 Å, and one O atom has moved 1.2 Å away from it.", "At a charge of +5 and +4 at least one starting structure didn't settle, or moved atoms too far out for this cell, and is left out. At a charge of +5 the correction for the cell's size is 1.1 eV. It takes the charge as a point, and hasn't been tested here at so high a charge, so what rests on that state is less sure than usual. The search stops at a charge of +5, though the defect may have more electrons to lose. So a level may be missing where the Fermi level is low. The search stops at a charge of −1, though the defect may have room for more electrons. So a level may be missing where the Fermi level is high. Runs beyond it were made, but some didn't settle or moved atoms too far out for this cell.", "These further numbers aren't settled. States at a charge of +5 and +4 aren't counted, since a rearrangement reached the far half of the cell before the hybrid's own relaxation. If they are counted, then by DD-RSH-CAM's own states, at +5, +4, +3, +2, +1, 0 and −1, (+5/+1) lies 1.92 eV above the valence-band top, and the uncounted state at a charge of +4 misses being stable by 0.11 eV."]}, "run_times": ["HSE06 single point, with a search for lower states, in our DFT code (60 atoms): 186 s on 8 vCPUs (AMD EPYC).", "HSE06 relaxation, with a search for lower states, in our DFT code, 10 runs (60 to 61 atoms): 112 to 985 s each on 8 vCPUs (AMD EPYC, Intel Xeon).", "HSE06 band edges of the host in our DFT code (6 atoms): 7 s on 16 vCPUs (AMD EPYC).", "HSE06 relaxation of the host's own cell in our DFT code (6 atoms): 18 s on 8 vCPUs (AMD EPYC).", "HSE06 band edges of the host in our DFT code (6 atoms): 16 s on 8 vCPUs (AMD EPYC).", "DD-RSH-CAM single point, with a search for lower states, in our DFT code, 2 runs (60 to 61 atoms): 135 to 276 s each on 8 vCPUs (AMD EPYC).", "DD-RSH-CAM relaxation, with a search for lower states, in our DFT code, 11 runs (60 to 61 atoms): 160 to 2,469 s each on 8 vCPUs (AMD EPYC, Intel Xeon).", "DD-RSH-CAM band edges of the host in our DFT code (6 atoms): 8 s on 16 vCPUs (AMD EPYC).", "DD-RSH-CAM relaxation of the host's own cell in our DFT code (6 atoms): 31 s on 8 vCPUs (Intel Xeon).", "DD-RSH-CAM band edges of the host in our DFT code (6 atoms): 13 s on 8 vCPUs (AMD EPYC)."]}